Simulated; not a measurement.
{"formula": "Ta4Nb3Fe", "space_group": "P4/mmm", "property": "electric field gradients and quadrupole couplings", "method": {"name": "r²SCAN", "program": "dft", "known_error": "In our tests on 74 crystals, none a known magnet or with a U, 83 quadrupole couplings lay typically 10% from the measured ones, but small ones can be far off, and in four salts with nearly degenerate d orbitals Fe's Mössbauer splittings were mostly 1.6 to 3 times too large."}, "notes": ["The gradients are for atoms at rest. Vzz is the tensor's principal value of largest size. A coupling is the size of eQVzz/h, for the isotope's tabulated quadrupole moment Q (Stone, IAEA, INDC(NDS)-0833, 2021). A site's number counts its element's sites in the structure's order.", "Spin–orbit coupling is left out, which can move the gradients at and beside Ta. In our tests it moved some heavy elements' by next to nothing, and Bi's in Bi₂Se₃ by over half.", "The gradients are those of the magnetic state, whose order, uneven filling of the orbitals or slight distortion can give a site a gradient or an asymmetry that the structure's symmetry forbids. Where it makes a site's atoms differ, the largest is given. An NQR line leaves out the hyperfine field of that order, which would split it.", "The remaining notes are on the crystal's structure and ground state.", "r²SCAN puts the magnetic metals Cr, Fe and Co too low in energy beside many of their compounds, so one that has been made can seem unstable, most of all where that element is among its competing phases.", "r²SCAN can give a metal moments that are too large, or that the real one lacks, and can choose the wrong order."], "caution": "Some of these results are doubtful; see the notes after them.", "values": {"sites": {"Ta1": {"Vzz_1e21_V_per_m2": 4.58, "asymmetry": 0.0, "isotope": "181Ta", "quadrupole_coupling_size_MHz": 351, "highest_NQR_line_MHz": 75.2}, "Ta2": {"Vzz_1e21_V_per_m2": 4.21, "asymmetry": 0.0, "isotope": "181Ta", "quadrupole_coupling_size_MHz": 323, "highest_NQR_line_MHz": 69.2}, "Nb1": {"Vzz_1e21_V_per_m2": -0.27, "asymmetry": 0.0, "Vzz_axis": "along c", "isotope": "93Nb", "quadrupole_coupling_size_MHz": 2.09, "highest_NQR_line_MHz": 0.348}, "Nb2": {"Vzz_1e21_V_per_m2": 2.17, "asymmetry": 0.0, "Vzz_axis": "along c", "isotope": "93Nb", "quadrupole_coupling_size_MHz": 16.8, "highest_NQR_line_MHz": 2.79}, "Fe": {"Vzz_1e21_V_per_m2": -4.15, "asymmetry": 0.0}}}, "structure": {"cell": {"a": 3.242, "c": 13.051}, "sites": [["Ta", "2g", 0, 0, 0.1307], ["Ta", "2g", 0, 0, 0.3864], ["Nb", "1c", 0.5, 0.5, 0], ["Nb", "2h", 0.5, 0.5, 0.2568], ["Fe", "1d", 0.5, 0.5, 0.5]], "relaxed_in": "r²SCAN", "starting_structure": "a calculated one from the Alexandria database"}, "ground_state": {"method": "r²SCAN", "program": "dft", "energy_above_hull_meV_per_atom": 41, "magnetic_order": "ferromagnetic", "kind_of_order_is_decided_in_this_method": false}, "notes_on_the_results": {"notes": ["By Löwdin's projections, Nb1's d orbitals hold 4.41 electrons, and dxy + dx²−y² − (dxz + dyz)/2 − dz² is −0.02, with z along the axis of Vzz; Nb2's d orbitals hold 4.46 electrons, and dxy + dx²−y² − (dxz + dyz)/2 − dz² is 0.00, with z along the axis of Vzz. These counts move charge from anions to cations, so they compare only between sites with like neighbours, and to about 0.03 electron. A positive imbalance makes Vzz more positive, but uneven p orbitals, which aren't counted, often outweigh it.", "At Ta1, Ta2 and Fe, a coarser mesh of k-points may change the gradient by up to a quarter, or by 0.04 × 10²¹ V/m² where it is small.", "The remaining notes are on the crystal's structure and ground state.", "The magnetic order is undecided, since the lowest states are too close to rank with confidence."]}, "run_times": {"this_property": ["r²SCAN single point with electric field gradients, 2 runs (8 atoms, spin-polarised): 36 s (1,350 k-points) and 65 s (2,888 k-points) on 16 vCPUs (AMD EPYC).", "r²SCAN single point (8 atoms, 676 k-points, spin-polarised): 2.4 min on 4 vCPUs (AMD EPYC).", "Together these used 36 vCPU-minutes."]}}